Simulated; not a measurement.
{"formula": "Rb2Sc2PaTe6", "space_group": "C2/m", "property": "orbital make-up of the electronic states", "method": {"name": "r²SCAN+rVV10, with Löwdin's projections of the states", "program": "our DFT code", "known_error": "In our tests on 61 crystals, our DFT code and VASP agreed within 0.05 eV on a centre and 1 point on a share nine times in ten, but another choice of orbitals often changes a share by 10 to 60% of itself, and typically moves a centre by 0.1 eV, or by 0.3 for an early metal's d and 0.7 for a metal's p."}, "notes": ["Our DFT code projects the states on free atoms' orbitals, made orthogonal by Löwdin's method, and our own script averages over energy, so counts and shares are approximate.", "A shell's centre is the mean energy of the middle 80% of its filled states, over all its element's atoms, and its marks are the means around their 10% and 90% points. Its count includes its share of the bonds, so a formally empty shell has one too.", "Energies are from the valence-band top, and states are counted down to −12 eV, or −17 for Rb 4p, Sc 3d, Pa 6d, Te 5s and Te 5p. A shell may have gaps between its marks, so its centre is a mean and needn't be a level. Weight in a distant band can pull a mark far out, and the centre too.", "In reality the 5f states of Pa are much changed by spin–orbit coupling and by correlation, which are left out, so their figures are only a rough guide.", "The shares of the highest filled and the lowest empty state are means over any states that are degenerate with them. Those within 0.3 eV can differ, since a flatter band nearby can outweigh that state.", "The rest of the states lies in shells that aren't named, such as most elements' outer s, or in no orbital, as between the atoms. Most metals' empty p shells aren't projected on, so their neighbours' counts and shares take in part of that weight.", "The d shells of Sc and Pa are wide enough to take in part of the neighbours' states, so their weight in the filled states can be too high.", "These states are calculated without spin–orbit coupling, which would split Rb 4p and Te 5p.", "The remaining notes are on the crystal's structure and ground state.", "Few compounds of Pa have been made, so a missing competing phase is likelier than usual.", "A partly filled 5f shell has several states in r²SCAN, and a calculation can end in one that is up to 0.1 eV per atom above the lowest, with another gap and another ranking of the magnetic orders.", "With moments on an open 5f shell, the gap in r²SCAN+rVV10 was typically one to two thirds of HSE06's in our tests, both without spin–orbit coupling, which may narrow them.", "With spin–orbit coupling a gap in r²SCAN+rVV10 is usually too narrow, so it needn't be nearer the real one than the gap without.", "r²SCAN+rVV10 can choose the wrong magnetic order, or give one to a crystal that really has none."], "caution": "The crystal's structure or ground state is in some doubt; see the notes after the results.", "values": {"filled_shells": {"Rb 4p": {"electrons_per_atom": 6.0, "centre_eV": -12.11, "lower_mark_eV": -12.3, "upper_mark_eV": -11.7}, "Sc 3d": {"electrons_per_atom": 1.6, "centre_eV": null, "lower_mark_eV": null, "upper_mark_eV": -1.8}, "Pa 6d": {"electrons_per_atom": 2.5, "centre_eV": null, "lower_mark_eV": null, "upper_mark_eV": -2.0}, "Pa 5f": {"electrons_per_atom": 1.8, "centre_eV": -0.73, "lower_mark_eV": -2.5, "upper_mark_eV": 0.0}, "Te 5s": {"electrons_per_atom": 1.7, "centre_eV": -10.95, "lower_mark_eV": -11.6, "upper_mark_eV": -10.1}, "Te 5p": {"electrons_per_atom": 4.7, "centre_eV": -2.56, "lower_mark_eV": -3.8, "upper_mark_eV": -1.5}}, "shares_within_0.3_eV_of_the_valence_band_top_percent": {"Pa 5f": 98, "Sc 3d": 1, "Te 5p": 1}, "shares_within_0.3_eV_of_the_conduction_band_bottom_percent": {"Sc 3d": 47, "Pa 5f": 31, "Pa 6d": 11, "Te 5p": 5, "Te 5s": 1, "the rest": 6}, "shares_of_the_highest_filled_state_percent": {"Pa 5f": 99}, "shares_of_the_lowest_empty_state_percent": {"Sc 3d": 56, "Pa 6d": 26, "Te 5p": 8, "Te 5s": 1, "the rest": 9}, "other_spins_edge_below_the_valence_band_top_eV": 0.76, "other_spins_edge_above_the_conduction_band_bottom_eV": 0.08, "top_and_bottom_have_opposite_spins": false}, "structure": {"cell": {"a": 7.421, "b": 12.916, "c": 8.947, "beta": 105.58}, "sites": [["Rb", "4g", 0, 0.1621, 0], ["Sc", "4h", 0, 0.3325, 0.5], ["Pa", "2c", 0, 0, 0.5], ["Te", "4i", 0.2863, 0, 0.3049], ["Te", "8j", 0.2373, 0.172, 0.6953]], "relaxed_in": "r²SCAN+rVV10", "starting_structure": "a calculated one from the Alexandria database"}, "ground_state": {"method": "r²SCAN+rVV10", "program": "our DFT code", "energy_above_hull_meV_per_atom": 3, "magnetic_order": "ferromagnetic", "kind_of_order_is_decided_in_this_method": false}, "notes_on_the_results": {"notes": ["Part of Sc 3d lies far down, among the s bands, which pull its lower mark down to −6.8 eV, and can pull its centre too, which comes out at −2.60 eV, so neither is given as a value.", "Part of Pa 6d lies far down, among the s bands, which pull its lower mark down to −11.0 eV, and can pull its centre too, which comes out at −3.92 eV, so neither is given as a value.", "The highest energy at which Rb 4p holds most of the states is −11.93 eV, and the next band begins 0.05 eV above that.", "The remaining notes are on the crystal's structure and ground state.", "The ground state's moments on protactinium are the spins alone, without the orbital moments that spin–orbit coupling brings. The real moments on protactinium, and their order, may be quite different, or they may vanish.", "The magnetic order is undecided, since the lowest states are too close to rank with confidence."]}, "run_times": {"this_property": ["Our DFT code, r²SCAN+rVV10 single point with density of states (11 atoms, 100 k-points, 567-point k-mesh for the density of states, spin-polarised): 82 s on 16 vCPUs (AMD EPYC)."]}}